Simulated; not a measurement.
{"formula": "Na3Er3ZrS8", "space_group": "R-3m", "property": "refractive index and optical absorption", "method": {"name": "r²SCAN by independent particles, moved to HSE06's gap, without excitons, local fields, phonons or spin–orbit coupling", "program": "our DFT code", "known_error": "We have no test with 4f electrons held in the core, and in our tests on 54 other crystals with direct gaps over 1.2 eV, it missed the refractive index measured below the gap by 3% on average."}, "notes": ["The 4f electrons of Er are held in the core, so every transition from or to them is missing, and the real crystal can absorb light below these onsets.", "The onsets share the error of HSE06's gap. In our tests on six semiconductors with 4f electrons in the core, HSE06's gap was narrower than the measured one, mostly an edge of absorption, by 0.35 eV on average and by up to 0.6.", "The remaining notes are on the crystal's structure and ground state.", "Er is calculated as trivalent, with its 4f electrons held in the core, so their moment and levels are left out. Its PAW file is pslibrary's, regenerated with an added f projector that was set by agreement with VASP.", "The gap in r²SCAN is usually too narrow, but the 4f levels that are left out, above all Pr's and Tb's, can really lie inside a wide gap, and make the real one narrower still."], "values": {"refractive_index_at_long_wavelengths": 2.29, "electronic_permittivity": 5.23, "refractive_index_at_589_nm": 2.43, "refractive_index_at_589_nm_by_polarisation": {"across c": 2.51, "along c": 2.28}, "birefringence_at_long_wavelengths": 0.173, "birefringence_at_589_nm": 0.228, "abbe_number": null, "onset_of_direct_absorption_at_1_per_μm_eV": 2.92, "onset_above_band_gap_eV": 0.17, "onset_of_direct_absorption_at_10_per_μm_eV": 3.53, "direct_absorption_at_589_nm_per_μm": 0, "efficiency_of_an_ideal_solar_cell_0.5_μm_thick_by_direct_absorption_percent": 5.5}, "structure": {"cell": {"a": 7.77, "c": 19.97}, "sites": [["Na", "9d", 0.5, 0, 0.5], ["Er", "9e", 0.5, 0, 0], ["Zr", "3a", 0, 0, 0], ["S", "6c", 0, 0, 0.2579], ["S", "18h", 0.1598, 0.8402, 0.0727]], "relaxed_in": "r²SCAN", "starting_structure": "a calculated one from the Alexandria database"}, "ground_state": {"method": "r²SCAN", "program": "our DFT code", "energy_above_hull_meV_per_atom": 0, "magnetic_order_without_4f_moments": "none"}, "notes_on_the_results": {"notes": ["Every transition is moved up by 0.55 eV, which makes the least direct gap 2.75 eV, as in HSE06. That is also its band gap.", "The transition across r²SCAN's least direct gap, at Γ, is weak: its Kane energy 2|p|²/m is 0.06 eV, as a mean over polarisations (0.09 across c and 0.00 along c). That is summed over the 2 transitions within about 0.03 eV of the lowest. The first transition at that point whose mean Kane energy is 1 eV or more lies 0.92 eV higher.", "Some polarisation reaches 1 per μm at 2.89 eV, and at 3.04 eV all of them do, a spread of 0.16 eV. By axis, it is first reached at 2.89 eV across c and 3.04 eV along c.", "Up to 10 eV, the mean ε₂, smoothed by 0.1 eV, has peaks of 5.9 at 3.9 eV, 7.6 at 6.7 eV and 7.3 at 7.6 eV.", "The mean index rises by 0.1363 from 656 to 486 nm, for an Abbe number of 10.5, which doesn't count, since the crystal absorbs at or near those wavelengths.", "Sunlight (AM1.5G) offers 3.5 mA/cm² above the band gap of 2.75 eV, of which a film 500 nm thick on a mirror, with no reflection at its front, absorbs 2.4. With only the radiative loss of a perfect absorber with that gap, a film's efficiency would be 5.5%."]}, "run_times": {"this_property": ["Our DFT code, HSE06 single point with band energies (15 atoms, 3×3×3 k-mesh, bands at 3 k-points): 39 s on 16 vCPUs (AMD EPYC).", "Our DFT code, r²SCAN single point with independent-particle optics (15 atoms, 4×4×4 k-mesh, 145 bands, k·p interpolation between the k-points): 2.1 min on 4 vCPUs (Intel Xeon).", "Our DFT code, r²SCAN single point with independent-particle optics (15 atoms, 4×4×4 k-mesh, 1 k-point for the optics, 46 empty bands): 38 s on 4 vCPUs (Intel Xeon).", "Together these used 21 vCPU-minutes."]}}